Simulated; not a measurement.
{"formula": "CaF2", "space_group": "Fm-3m", "property": "the optical frequencies, with the atoms that move in each", "method": {"name": "lattice dynamics at Γ, starting from the crystal as relaxed in LAK", "program": "VASP 6.6.1", "run_in": "LAK", "as_run": ["VASP calculated the vibrations at Γ from displacements in LAK, for the relaxed crystal."], "in_general": "The harmonic frequencies at the zone centre of the primitive cell are calculated in the ground state's own method and magnetic order, for a metal or an insulator. They leave out the longitudinal shift, anharmonicity and the rest of the zone, so they can't show that a crystal is stable. Against 15 or more crystals' measurements, r²SCAN's and HSE06's highest frequency was typically 2 or 3% off, more if soft. Our DFT code gives the force constants, or VASP the forces on displaced atoms, from which our own scripts take them. The scripts impose the crystal's symmetry and the acoustic sum rule, and find the modes."}, "notes": ["VASP calculated the vibrations at Γ from displacements in LAK, for the relaxed crystal."], "values": {"lowest_optical_vibration_at_Γ_in_cm⁻¹": 275, "highest_vibration_at_Γ_without_the_longitudinal_shift_in_cm⁻¹": 335}, "structure": {"cell": {"a": 5.446}, "sites": [["Ca", "4a", 0, 0, 0], ["F", "8c", 0.25, 0.25, 0.25]], "relaxed_in": "LAK", "starting_structure": "a measured one from the Crystallography Open Database"}, "notes_on_the_results": {"notes": ["Optical vibrations at Γ in cm⁻¹, each with the element that has the largest share of its kinetic energy: 275 (×3, 51% F), 335 (×3, 100% F). In a polar crystal these are the transverse frequencies.", "Each element's frequency in cm⁻¹, if one of its atoms moved in every primitive cell, all in step, with the other atoms held, as a root mean square over sites and directions: Ca 192 and F 275. That leaves out the forces between an atom and its own copies, the nearest 3.9 Å away, so an atom that moved alone could be far faster. The root mean square of all the frequencies at Γ, with the three acoustic ones as zero, is 250 cm⁻¹."]}, "run_times": {"this_calculation": ["VASP, LAK forces in one displaced cell for Γ phonons, 4 runs (3 atoms, 6×6×6 k-mesh): 17 to 48 s each on 16 vCPUs, summing to 1.8 min."]}}